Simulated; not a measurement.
{"formula": "RbTl3Br8", "space_group": "C2/m", "property": "orbital make-up of the electronic states", "method": {"name": "r²SCAN+rVV10, with Löwdin's projections of the states", "program": "our DFT code", "known_error": "In our tests on 61 crystals, our DFT code and VASP agreed within 0.05 eV on a centre and 1 point on a share nine times in ten, but another choice of orbitals often changes a share by 10 to 60% of itself, and typically moves a centre by 0.1 eV, or by 0.3 for an early metal's d and 0.7 for a metal's p."}, "notes": ["Our DFT code projects the states on free atoms' orbitals, made orthogonal by Löwdin's method, and our own script averages over energy, so counts and shares are approximate.", "A shell's centre is the mean energy of the middle 80% of its filled states, over all its element's atoms, and its marks are the means around their 10% and 90% points. Its count includes its share of the bonds, so a formally empty shell has one too.", "Energies are from the valence-band top, and states are counted down to −17 eV. A shell may have gaps between its marks, so its centre is a mean and needn't be a level. Weight in a distant band can pull a mark far out, and the centre too.", "The shares of the highest filled and the lowest empty state are means over any states that are degenerate with them. Those within 0.3 eV can differ, since a flatter band nearby can outweigh that state.", "The rest of the states lies in shells that aren't named, such as most elements' outer s, or in no orbital, as between the atoms. Most metals' empty p shells aren't projected on, so their neighbours' counts and shares take in part of that weight.", "These states are calculated without spin–orbit coupling, which would split Br 4p, Rb 4p and Tl 6p.", "The remaining notes are on the crystal's structure and ground state.", "The gap of a halide in r²SCAN+rVV10 is typically 25 to 35% too narrow, by our tests."], "caution": "The crystal's structure or ground state is in some doubt; see the notes after the results.", "structure": {"cell": {"a": 10.537, "b": 7.891, "c": 11.009, "beta": 91.38}, "sites": [["Rb", "2a", 0, 0, 0], ["Tl", "2c", 0, 0, 0.5], ["Tl", "4i", 0.4308, 0, 0.7443], ["Br", "4i", 0.3152, 0, 0.5353], ["Br", "4i", 0.3242, 0, 0.9533], ["Br", "8j", 0.0778, 0.2336, 0.7461]], "relaxed_in": "r²SCAN+rVV10", "starting_structure": "a calculated one from the Alexandria database"}, "values": {"filled_shells": {"Rb 4p": {"electrons_per_atom": 6.0, "centre_eV": -9.37, "lower_mark_eV": -9.4, "upper_mark_eV": -9.3}, "Tl 6s": {"electrons_per_atom": 1.4, "centre_eV": -4.67, "lower_mark_eV": -8.6, "upper_mark_eV": -1.4}, "Tl 6p": {"electrons_per_atom": 1.2, "centre_eV": null, "lower_mark_eV": null, "upper_mark_eV": -1.4}, "Br 4p": {"electrons_per_atom": 5.3, "centre_eV": -1.32, "lower_mark_eV": -3.2, "upper_mark_eV": -0.5}}, "shares_within_0.3_eV_of_the_valence_band_top_percent": {"Br 4p": 82, "Tl 6s": 17, "the rest": 1}, "shares_within_0.3_eV_of_the_conduction_band_bottom_percent": {"Br 4p": 53, "Tl 6s": 39, "Tl 6p": 3, "the rest": 5}, "shares_of_the_highest_filled_state_percent": {"Br 4p": 85, "Tl 6s": 13, "the rest": 1}, "shares_of_the_lowest_empty_state_percent": {"Br 4p": 51, "Tl 6s": 37, "Tl 6p": 4, "the rest": 9}}, "ground_state": {"method": "r²SCAN+rVV10", "program": "our DFT code", "energy_above_hull_meV_per_atom": 36, "magnetic_order": "none"}, "notes_on_the_results": {"notes": ["Part of Tl 6p lies far down, among the s bands, which pull its lower mark down to −14.0 eV, and can pull its centre too, which comes out at −5.12 eV, so neither is given as a value.", "The highest energy at which Rb 4p holds most of the states is −9.31 eV, and the next band begins 3.55 eV above that.", "The remaining notes are on the crystal's structure and ground state.", "The crystal's relaxation moved far from the starting structure."]}, "run_times": {"this_property": ["Our DFT code, r²SCAN+rVV10 single point with density of states (12 atoms, 48 k-points, 405-point k-mesh for the density of states): 27 s on 16 vCPUs (AMD EPYC)."]}}